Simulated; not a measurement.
{"formula": "SrTeSe3", "space_group": "Pnma", "property": "band gap", "method": {"name": "HSE06, without phonons or spin–orbit coupling, but for the values that name the coupling", "program": "dft", "known_error": "In our tests on 27 semiconductors to which it gave under 1 eV, HSE06 missed the measured gap by 0.2 eV on average."}, "notes": ["HSE06's band edges were sought on its k-mesh, at points where the ground state's bands lie at or near their edges, and where its own levels pointed to a narrower gap. So a place that symmetry doesn't fix is usually taken from those bands, and is only rough.", "The change that spin–orbit coupling makes to the gap is from HSE06 made self-consistent with it.", "In our tests on 16 gaps under 4 eV, HSE06 with the coupling was 0.2 eV narrower than measured on average, and it can be 1 eV narrower in an ionic crystal.", "Coordinates of k are in the reciprocal axes of the conventional cell.", "The remaining notes are on the crystal's structure and ground state.", "The ground state's band edges weren't searched for again with spin–orbit coupling, so its gap with that may be too wide. The ground state's two gaps alone don't show whether spin–orbit coupling has inverted the bands."], "caution": "The crystal's structure or ground state is in some doubt; see the notes after the results.", "values": {"band_gap_eV": 0.35, "gap_type": "indirect", "valence_top_at": "near k = (0, 0.25, 0)", "conduction_bottom_at": "zone-boundary point k = (0.5, 0, 0.5)", "least_direct_gap_eV": 0.55, "least_direct_gap_at": "near k = (0.38, 0, 0)", "band_gap_with_spin_orbit_eV": 0.27, "least_direct_gap_with_spin_orbit_eV": 0.44}, "structure": {"cell": {"a": 8.624, "b": 4.186, "c": 14.919}, "sites": [["Sr", "4c", 0.0916, 0.25, 0.1743], ["Te", "4c", 0.3311, 0.25, 0.9357], ["Se", "4c", 0.1867, 0.25, 0.7819], ["Se", "4c", 0.3603, 0.25, 0.4996], ["Se", "4c", 0.4711, 0.25, 0.1231]], "relaxed_in": "r²SCAN+rVV10", "starting_structure": "a calculated one from the Alexandria database"}, "ground_state": {"method": "r²SCAN+rVV10", "program": "dft", "energy_above_hull_meV_per_atom": 23, "band_gap_eV": 0.17, "band_gap_with_spin_orbit_eV": 0.11, "magnetic_order": "none"}, "notes_on_the_results": {"notes": ["The remaining notes are on the crystal's structure and ground state.", "The crystal lies 23 meV per atom above another structure of this formula, one built by analogy with a form of SrBiSe₃, in space group P2_12_12_1."]}, "run_times": {"this_property": ["HSE06 single point with band energies, 3 runs (20 atoms, 32 k-points): from 50 s (bands at 7 k-points) to 53 s (bands at 8 k-points) on 32 vCPUs (AMD EPYC), summing to 2.6 min.", "HSE06 single point with band energies, 8 runs (20 atoms): from 34 s (8 k-points, bands at 8 k-points) to 58 s (18 k-points, bands at 9 k-points) on 16 vCPUs (AMD EPYC), summing to 6.0 min.", "HSE06+SOC single point with band energies, 4 runs (20 atoms, 18 k-points): from 12 min (bands at 4 k-points) to 20 min (bands at 9 k-points) on 8 vCPUs (AMD EPYC), summing to 67 min.", "Together these used 12 vCPU-hours."]}}